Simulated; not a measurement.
{"formula": "MgFeGa4O8", "space_group": "Cm", "property": "band gap", "method": {"name": "HSE06, without phonons or spin–orbit coupling", "program": "dft", "known_error": "In our tests on 44 magnetic insulators of 3d metals, HSE06 missed the measured gap, mostly an edge of absorption, by 0.7 eV on average, and was usually too wide."}, "notes": ["Whether the gap is direct is judged in the zone of the magnetic cell, which is twice as large as the crystal's primitive cell and folds its bands.", "HSE06 can hold up moments and open a false gap in a compound that is really a metal, as many with one d electron or a mixed valence are.", "The remaining notes are on the crystal's structure and ground state.", "r²SCAN+U can choose the wrong magnetic order, or give one to a crystal that really has none.", "With a U, an order of the d orbitals can distort a crystal far more than it really does."], "values": {"band_gap_eV": 1.01, "gap_type": "indirect", "least_direct_gap_eV": 1.16, "sizes_of_the_largest_moments_within_atomic_spheres_μB": {"Fe": 3.44}}, "structure": {"cell": {"a": 10.239, "b": 5.908, "c": 5.887, "beta": 124.94}, "sites": [["Mg", "2a", 0, 0, 0], ["Fe", "2a", 0.377, 0, 0.1314], ["Ga", "2a", 0.3757, 0, 0.6394], ["Ga", "2a", 0.7585, 0, 0.2763], ["Ga", "4b", 0.1313, 0.2439, 0.6383], ["O", "2a", 0.1277, 0, 0.8536], ["O", "2a", 0.1382, 0, 0.4096], ["O", "2a", 0.6228, 0, 0.8728], ["O", "2a", 0.6301, 0, 0.4102], ["O", "4b", 0.3627, 0.2349, 0.8576], ["O", "4b", 0.3898, 0.2407, 0.407]], "relaxed_in": "r²SCAN+U (U = 2.5 eV on Fe)", "starting_structure": "a calculated one from the Alexandria database"}, "ground_state": {"method": "r²SCAN+U", "program": "dft", "energy_above_hull_meV_per_atom": 46, "band_gap_eV": 0.5, "magnetic_order": "antiferromagnetic"}, "notes_on_the_results": {"notes": ["The remaining notes are on the crystal's structure and ground state.", "The crystal's structure is within 0.1 Å of space group R3m.", "The crystal's relaxation began in space group R3m with 14 atoms in the primitive cell, and didn't keep that symmetry."]}, "run_times": {"this_property": ["HSE06 single point with band energies (28 atoms, 24 k-points, bands at 3 k-points, spin-polarised): 2.0 min on 16 vCPUs (AMD EPYC)."]}}